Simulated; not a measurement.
{"formula": "Ca2Ge", "space_group": "Pnma", "property": "Bader charges", "method": {"name": "r²SCAN, with Bader's analysis of the density", "program": "our DFT code", "known_error": "In our tests on over 100 crystals, our DFT code's and VASP's mean charges of an element differed by 0.01 e in the median, and by about 0.3 e at most, in perchlorates, where our DFT code's match a calculation with all the electrons."}, "notes": ["A Bader charge is not an oxidation state: in a salt it's usually smaller, and in an alloy it also counts how the atoms share the space.", "Our own script averages the atoms' charges, and gives any maximum of the density on a bond between two like atoms of a non-metal or metalloid to those atoms."], "values": {"mean_charges_e": {"Ca": 1.31, "Ge": -2.62}, "mean_basin_volumes_Å3": {"Ca": 16.4, "Ge": 50.6}}, "structure": {"cell": {"a": 7.654, "b": 4.832, "c": 9.015}, "sites": [["Ca", "4c", 0.0188, 0.25, 0.1768], ["Ca", "4c", 0.1531, 0.25, 0.5757], ["Ge", "4c", 0.2536, 0.25, 0.8965]], "relaxed_in": "r²SCAN", "starting_structure": "a calculated one from the Materials Project"}, "ground_state": {"method": "r²SCAN", "program": "our DFT code", "energy_above_hull_meV_per_atom": 0, "magnetic_order": "none"}, "notes_on_the_results": {"notes": ["The remaining notes are on the crystal's structure and ground state.", "At its size, the gap in r²SCAN is typically 20 to 40% too narrow, by our tests, and can be under half the real one."]}, "run_times": {"this_property": ["Our DFT code, r²SCAN single point with Bader charges (12 atoms, 120 k-points): 14 s on 4 vCPUs (AMD EPYC)."]}}